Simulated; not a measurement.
{"formula": "PtSnS3", "space_group": "Pnma", "property": "band gap", "method": {"name": "HSE06, without phonons or spin–orbit coupling, but for the values that name the coupling", "program": "dft", "known_error": "In our tests on nine compounds of Pd, Pt or Ir without moments, none an oxide, fluoride or chloride, HSE06 missed the measured gap by 0.3 eV on average, either way."}, "notes": ["HSE06's band edges were sought on its k-mesh, at points where the ground state's bands lie at or near their edges, and where its own levels pointed to a narrower gap. So a place that symmetry doesn't fix is usually taken from those bands, and is only rough.", "The change that spin–orbit coupling makes to the gap is from HSE06 made self-consistent with it.", "Coordinates of k are in the reciprocal axes of the conventional cell."], "caution": "The crystal's structure or ground state is in some doubt; see the notes after the results.", "structure": {"cell": {"a": 8.565, "b": 3.661, "c": 13.193}, "sites": [["Pt", "4c", 0.1607, 0.25, 0.0513], ["Sn", "4c", -0.0009, 0.25, 0.6698], ["S", "4c", 0.006, 0.25, 0.8993], ["S", "4c", 0.1792, 0.25, 0.4966], ["S", "4c", 0.2936, 0.25, 0.2096]], "relaxed_in": "r²SCAN+rVV10", "starting_structure": "a calculated one from the Open Quantum Materials Database"}, "values": {"band_gap_eV": 0.31, "gap_type": "indirect", "valence_top_at": "Γ", "conduction_bottom_at": "near k = (0.5, 0.28, 0.47)", "least_direct_gap_eV": 0.65, "least_direct_gap_at": "near k = (0, 0, 0.44)", "band_gap_with_spin_orbit_eV": 0.35, "least_direct_gap_with_spin_orbit_eV": 0.67}, "ground_state": {"method": "r²SCAN+rVV10", "program": "dft", "energy_above_hull_meV_per_atom": 101, "band_gap_eV": 0.0, "band_gap_with_spin_orbit_eV": 0.0, "magnetic_order": "none"}, "notes_on_the_results": {"notes": ["The remaining notes are on the crystal's structure and ground state.", "The ground state's bands, in r²SCAN+rVV10, touch or overlap only slightly, and that functional can close a real gap."]}, "run_times": {"this_property": ["HSE06 single point with band energies, 3 runs (20 atoms, 32 k-points): from 26 s (bands at 6 k-points) to 37 s (bands at 7 k-points) on 32 vCPUs (AMD EPYC), summing to 98 s.", "HSE06 single point with band energies, 7 runs (20 atoms): from 25 s (12 k-points, bands at 6 k-points) to 42 s (24 k-points, bands at 7 k-points) on 16 vCPUs (AMD EPYC), summing to 3.8 min.", "HSE06 single point (20 atoms, 32 k-points): 26 s on 32 vCPUs (AMD EPYC).", "HSE06 single point, 2 runs (20 atoms): 17 s (12 k-points) and 20 s (24 k-points) on 16 vCPUs (AMD EPYC).", "HSE06+SOC single point with band energies, 3 runs (20 atoms, 24 k-points): from 5.9 min (bands at 3 k-points) to 8.3 min (bands at 8 k-points) on 16 vCPUs, summing to 22 min.", "Together these used 8.1 vCPU-hours."]}}